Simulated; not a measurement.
{"formula": "Ca6Al2Sb", "space_group": "Immm", "property": "Mössbauer parameters", "of": {"nucleus": "121Sb"}, "method": {"name": "r²SCAN", "program": "dft", "known_error": "In our tests its isomer shifts missed 16 measured ones by 0.5 mm/s on average, and its quadrupole couplings missed 83 measured ones of various elements, three of them Sb's, by 10% in the median."}, "notes": ["The parameters are for atoms at rest. Velocities are for the γ ray of 37.13 keV. The coupling is eQVzz, for the ground level's tabulated quadrupole moment Q of −543 mb (Stone, IAEA, INDC(NDS)-0833, 2021). A site's number counts its element's sites in the structure's order.", "The isomer shift is against InSb, from the density at the nucleus by a straight line that is fitted to the measured shifts of 16 sites. In our tests that line put InSb itself at +0.47 mm/s, and not at zero. How well it ranks similar crystals hasn't been tested.", "Spin–orbit coupling is left out, which can move the gradients at and beside Sb. In our tests it moved some heavy elements' by next to nothing, and Bi's in Bi₂Se₃ by over half."], "values": {"sites": {"Sb1": {"isomer_shift_mm_per_s": 0.78, "quadrupole_coupling_mm_per_s": 1.52, "Vzz_1e21_V_per_m2": -3.46, "asymmetry": 0.31, "Vzz_axis": "along a"}, "Sb2": {"isomer_shift_mm_per_s": 0.54, "quadrupole_coupling_mm_per_s": 4.06, "Vzz_1e21_V_per_m2": -9.25, "asymmetry": 0.66, "Vzz_axis": "along a"}}, "mean_isomer_shift_mm_per_s": 0.66}, "structure": {"cell": {"a": 10.056, "b": 10.217, "c": 11.197}, "sites": [["Ca", "8l", 0, 0.2907, 0.2418], ["Ca", "8m", 0.2065, 0, 0.1721], ["Ca", "8n", 0.2679, 0.318, 0], ["Al", "4g", 0, 0.1349, 0], ["Al", "4i", 0, 0, 0.3857], ["Sb", "2b", 0, 0.5, 0.5], ["Sb", "2d", 0.5, 0, 0.5]], "relaxed_in": "r²SCAN", "starting_structure": "a calculated one from the Alexandria database"}, "ground_state": {"method": "r²SCAN", "program": "dft", "energy_above_hull_meV_per_atom": 96, "magnetic_order": "none"}, "notes_on_the_results": {"notes": ["By Löwdin's projections, Sb1's valence shell holds 1.66 s and 4.22 p electrons, of which the p orbital along the axis of Vzz holds 1.41 electrons, and the two across it 1.40 each on average; Sb2's valence shell holds 1.64 s and 4.08 p electrons, of which the p orbital along the axis of Vzz holds 1.43 electrons, and the two across it 1.32 each on average. These counts move charge from anions to cations, so they compare only between sites with like neighbours, and to about 0.03 electron. In our tests an imbalance of under 0.2 electron followed the gradient poorly. In a few test crystals an s electron was worth about −19 mm/s of shift, and a p electron +1."]}, "run_times": {"this_property": ["r²SCAN single point with electric field gradients, 2 runs (18 atoms): 16 s (7×7×7 k-mesh) and 24 s (192 k-points) on 16 vCPUs.", "r²SCAN single point (18 atoms, 192 k-points): 29 s on 16 vCPUs (Intel Xeon).", "Together these used 18 vCPU-minutes."]}}